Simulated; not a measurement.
{"material": "amorphous Ti₆₅Ga₁₃La₁₂Hf₁₀ oxide", "nominal_atomic_percent": {"Ga": 4.52, "Hf": 3.48, "La": 4.17, "O": 65.22, "Ti": 22.61}, "how_its_cells_were_made": "The learned potential PET-MAD-S 1.6 cooled 6 melts of about 102 atoms (starting temperature 3000 to 3400 K) at 66 to 74 K/ps, with its pressure corrected to DFT's, to 45% of their starting temperature, and then to 300 K in a few ps. VASP, in r²SCAN+rVV10 without spin, then relaxed each glass's atoms and volume at 0 K. Springs kept the hot anions from pairing. So fast a quench leaves more disorder than a real glass has, and the composition may really crystallise or unmix.", "cell": "Number 2 of 6. One cell's values scatter about the glass's.", "atoms_in_the_cell": {"Ga": 5, "Hf": 3, "La": 5, "O": 67, "Ti": 23}, "structure": {"method": "A learned potential's quench, last relaxed in r²SCAN+rVV10 by our DFT code.", "cubic_cell_side_angstrom": 10.776, "positions_angstrom": {"Ga": [[0.99, 0.89, 8.13], [6.59, 5.56, 7.79], [6.56, 8.86, 9.38], [2.22, 6.17, 6.91], [2.83, 1.16, 1.88]], "Hf": [[1.83, 1.3, 4.76], [2.71, 4.08, 9.24], [8.88, 6.11, 10.1]], "La": [[9.28, 6.67, 3.23], [4.76, 1.2, 7.56], [7.88, 3.32, 1.81], [0.35, 8.84, 5.91], [7.09, 8.69, 5.48]], "O": [[10.75, 9.66, 1.6], [5.75, 1.47, 1.95], [0.46, 6.65, 6.97], [0.99, 6.96, 1.49], [7.77, 5.6, 1.01], [4.82, 9.59, 1.93], [0.88, 4.64, 10.25], [9.13, 9.17, 3.79], [1.91, 4.64, 2.47], [2.86, 4.44, 7.26], [8.41, 0.15, 1.74], [5.39, 4.16, 5.87], [10.48, 2.56, 0.97], [7.63, 9.11, 7.95], [0.68, 1.68, 6.47], [8.47, 10.59, 6.07], [0.63, 10.48, 4.25], [1.31, 1.66, 2.74], [2.65, 10.52, 5.86], [6.67, 10.72, 3.79], [2.46, 10.48, 0.85], [6.99, 9.31, 0.4], [10.6, 7.08, 9.75], [3.34, 5.3, 0.13], [4.0, 6.12, 2.77], [4.71, 8.69, 9.43], [5.1, 7.15, 0.79], [3.64, 0.84, 3.53], [1.47, 2.4, 9.17], [5.17, 9.68, 6.91], [5.51, 3.98, 1.13], [8.52, 2.47, 6.36], [2.6, 10.74, 8.66], [8.46, 5.98, 8.12], [9.24, 1.45, 3.89], [6.97, 2.83, 3.99], [5.89, 1.33, 5.59], [7.19, 0.97, 8.28], [4.23, 3.48, 3.57], [9.11, 4.75, 5.27], [2.69, 5.65, 5.03], [4.4, 3.0, 9.29], [2.7, 7.92, 6.62], [10.54, 4.2, 7.34], [0.73, 3.25, 4.54], [7.16, 7.14, 9.85], [6.69, 7.9, 2.78], [9.65, 1.77, 8.91], [7.17, 5.36, 3.51], [6.81, 6.19, 6.09], [6.85, 3.79, 8.09], [3.38, 2.65, 0.98], [9.85, 4.46, 2.61], [4.8, 8.36, 4.55], [10.61, 10.29, 7.72], [0.64, 7.05, 4.14], [9.15, 7.44, 5.69], [2.67, 8.29, 2.9], [2.49, 6.3, 8.91], [9.2, 10.03, 9.78], [2.48, 8.19, 10.64], [3.39, 2.29, 5.76], [6.98, 2.33, 10.52], [4.75, 0.53, 10.23], [5.08, 6.02, 8.69], [8.98, 4.05, 9.99], [8.94, 7.7, 0.96]], "Ti": [[4.74, 7.97, 2.74], [10.25, 3.13, 6.02], [0.54, 3.43, 2.65], [1.3, 6.48, 10.45], [3.45, 10.03, 10.07], [6.45, 10.53, 2.02], [6.92, 7.25, 1.03], [3.95, 4.46, 1.88], [9.91, 10.59, 3.18], [4.14, 6.86, 9.92], [3.71, 4.06, 5.44], [2.08, 6.36, 3.36], [7.85, 1.31, 5.12], [5.13, 2.35, 0.09], [10.58, 3.03, 10.05], [8.73, 10.63, 8.01], [9.01, 9.55, 0.63], [5.22, 1.81, 3.93], [9.6, 5.93, 6.68], [7.13, 4.61, 5.02], [3.8, 9.14, 5.92], [7.87, 2.6, 8.91], [1.63, 8.77, 1.49]]}}, "density": {"method": "The volume that VASP's r²SCAN+rVV10 gave after the learned potential's quench.", "known_error": "It was 4% from the measured density (root mean square) in 45 oxide glasses and dense films.", "g_per_cm3": 4.98}, "thermal_conductivity": {"method": "Calculated by the harmonic theory of Allen and Feldman, in r²SCAN+rVV10 without spin, by our plane-wave PAW DFT code. That relaxed the cell's atoms again at its volume, to 0.003 eV/Å, and found its force constants by perturbation theory, at 500 eV and Γ. They were interpolated to 4×4×4 wavevectors, with the long-ranged forces of the Born charges. A mode's diffusivity sums its couplings to the others by the heat flux, and we gave that sum's delta function a Gaussian's standard deviation of 1.1 meV, which is four spacings of the lower half of the modes. The modes have Bose–Einstein statistics, and the structure is frozen at every temperature. Anharmonicity, the long free paths of sound waves, any electrons' heat and a film's interfaces are left out.", "known_error": "It usually reads low, and it failed its check on films. For about 55 bulk oxide glasses at room temperature, it gave a median 0.8 of the measured value, and 0.65 to 1.1 for eight in ten. About a quarter of those were measured as diffusivities, which we multiplied by our own heat capacities. For 19 oxide and nitride films the median was 0.8 too, but that range was 0.5 to 1.6, and it predicted the changes between one laboratory's films no better than assuming none. In–Zn and In–Ga–Zn oxides read 0.45 to 0.75, and no oxide of Hf or Zr could be checked. Other temperatures are nearly unchecked, and the cold values can be much lower still, as Si₃N₄'s was at 100 K.", "cautions": ["Some of these results are doubtful; see the notes after them."], "at_300_k_w_per_m_k": 0.968, "along_x_y_and_z_at_300_k_w_per_m_k": [1.01, 0.923, 0.968], "by_temperature_w_per_m_k": {"100 K": 0.47, "150 K": 0.659, "200 K": 0.796, "250 K": 0.896, "300 K": 0.968, "400 K": 1.06, "500 K": 1.11, "600 K": 1.15}, "notes_on_the_results": {"cautions": ["In this cell, some interpolated modes away from Γ are imaginary, and are left out."]}}, "dielectric_response": {"method": "Perturbation theory in r²SCAN+rVV10 by our DFT code, on a shifted 2×2×2 mesh, with the ions' part from the harmonic modes at Γ. One soft mode can dominate that part in a cell.", "known_error": "These weren't themselves checked against measurements. In 356 oxide cells both constants were a median 2% above those of a method in VASP, whose static constant erred by about 25% against measured oxides. That one was 1.6 to 1.8 times too high for five of nine films with much La or Zr, and only 0.4 to 0.6 of the four highest measured constants, those of Nb₂O₅, SrTa₂O₆, LaLuO₃ and a bismuth borate.", "electronic_dielectric_constant": 4.77, "static_dielectric_constant": 30.3, "mean_born_charges_e": {"Ga": 3.44, "Hf": 5.11, "La": 4.49, "O": -2.47, "Ti": 4.81}}, "run_times": ["r²SCAN+rVV10 relaxation, perturbation theory with a field and Allen–Feldman sums in our DFT code (103 atoms): 683 s on 16 vCPUs (AMD EPYC)."]}